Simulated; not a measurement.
{"reaction": "ZrCl3(SH) → ZrCl3 + SH", "what": "Loss of SH from trichloro(sulfanyl)zirconium as a radical, in the gas", "ligands": {"SH": "sulfanyl"}, "about": "Each species is calculated as one uncharged molecule in vacuum, in its lowest form found, whatever its form in a real solid, liquid or vapour. Molecules are chosen to fill series, and some have never been made.", "series": ["Loss of SH from MCl3(SH) as a radical, in the gas", "Loss of X from ZrCl3X as a radical, in the gas", "Loss of SH from Zr(SH)Z3 as a radical, in the gas"], "method": {"program": "The DFT code, in Gaussian basis sets, with all electrons and scalar relativity (X2C).", "structures": "Shapes, conformers and spins were searched with the learned potential OrbMol-v2. The lowest few of each spin were then relaxed in PBE0-D3(BJ), which also gave the harmonic vibrations. That used x2c-TZVPPall on C and H, and the energies' basis on other atoms.", "energies": "Single points on those structures, each with a search for lower electronic states, in x2c-TZVPPall (quadruple zeta from K on) with added diffuse functions, and with no counterpoise correction. Open shells are unrestricted, and so is a singlet where that lowers it. Each species has the spin that is lowest in ωB97M-V, which is the main method. ωB97M(2) is a double hybrid. Its second-order term can fail badly for a partly filled d shell, above all in the first row.", "CCSD(T)": "On restricted Hartree–Fock orbitals, in x2c-TZVPPall, plus MP2's change on going to x2c-QZVPPall with added diffuse functions. Hf to Hg instead have cc-pwCVTZ-PP and cc-pwCVQZ-PP, with core potentials. The valence is correlated, with any shells just under it, and the rest is frozen. It isn't extrapolated to a complete basis.", "thermal_terms": "An ideal gas at 1 bar, of rigid rotors with PBE0-D3(BJ)'s unscaled harmonic vibrations. The entropy of modes under about 100 cm⁻¹ is damped by Grimme's formula. Only one conformer counts, so entropies and free energies of floppy molecules are rough. All the methods share these terms, and the spin–orbit shift.", "charges_and_bond_orders": "Intrinsic charges and spin populations come from the DFT code's own form of intrinsic atomic orbitals, and bond orders are Wiberg–Mayer indices in similar orbitals.", "spin_orbit_coupling": "Its shift is that of self-consistent two-component PBE0, in a triple-zeta basis with spin–orbit core potentials on heavy atoms. A light degenerate radical has its first-order lowering instead, and a free F, Cl or Br atom has its hydride's shift plus that lowering (an atom's from the DFT code's built-in PBE atom)."}, "check_against_measurements": "This reaction counts as unchecked, as the check had too few cases like it. On 30 measured transition metals' bond enthalpies (nearly all to F, Cl or methyl, and none of them to Zr or Hf), ωB97M-V is off by a mean of 18 kJ/mol (4.8%), and passes the marks that were set beforehand.", "check_of_the_search": "Of 139 random reactions that were searched again, with 2.5 times the effort and other random starts, 0 of 263 species and 2 of 32 saddles came out over 4 kJ/mol lower. The largest fall in a barrier was 41 kJ/mol (13%). The reaction enthalpies moved by a mean of 0.1 kJ/mol (0.04%). That leaves out 1 whose repeat hadn't ended.", "products_less_reactants": {"enthalpy_at_298_K_kJ_per_mol": {"ωB97M-V": 356.2, "PBE0-D3(BJ)": 359.4, "r²SCAN-D4": 361.6, "ωB97M(2)": 359.8, "CCSD(T)": 357.3}, "agreement": "The 5 values agree on its sign. They span 5 kJ/mol, or 2% of ωB97M-V's.", "its_parts_kJ_per_mol": {"ωB97M-V electronic energy": 363.4, "spin–orbit shift": -2.3, "PBE0-D3(BJ) zero-point energy": -7.3, "heating to 298 K": 2.4}, "PBE0-D3(BJ)_entropy_at_298_K_J_per_mol_K": 136, "ωB97M-V_Gibbs_energy_at_1_bar_kJ_per_mol": {"298 K": 316, "500 K": 287, "700 K": 260}, "D3(BJ)_dispersion's_part_of_PBE0's_value_kJ_per_mol": 10.2}, "the_broken_bond_in_PBE0-D3(BJ)": {"ligand": "SH", "distances_Å": {"Zr–S": 2.412}, "bond_order": 1.12, "relaxed_force_constant_N_per_m": 206, "ligand's_intrinsic_charge_e": -0.25, "ligand's_Bader_charge_e": -0.5, "electronic_energy_to_part_the_unrelaxed_fragments_kJ_per_mol": 385, "their_relaxation_afterwards_kJ_per_mol": {"the rest": -19, "the ligand": 0}}, "ceilings_on_the_rate": {"method": "A rough ceiling, as no path was searched: the equilibrium constant, times the rate at which the two products would rejoin if every collision of hard spheres 5 Å across did so, and at most kT/h. A barrier to rejoining, a change of spin or the need to line up makes the real rate lower, perhaps by powers of ten. It's the forward rate alone, in the high-pressure limit, so a small molecule at a reactor's pressure can be far slower, and a surface far faster. The rates aren't checked against measurements, and an error of 10 kJ/mol changes one 8-fold at 300 °C. The methods share their entropies, whose error can be tenfold too, and isn't in the spread.", "200 °C": {"log10_of_the_rate_per_s": {"ωB97M-V": -22.3, "PBE0-D3(BJ)": -22.6, "r²SCAN-D4": -22.9, "ωB97M(2)": -22.7, "CCSD(T)": -22.4}, "spread_across_methods_in_powers_of_ten": 0.6, "in_ωB97M-V": {"set_by": "the products' parting", "ΔH_kJ_per_mol": 355, "log10_of_the_prefactor_of_exp(−ΔH/RT)_per_s": 16.9}}, "300 °C": {"log10_of_the_rate_per_s": {"ωB97M-V": -15.5, "PBE0-D3(BJ)": -15.7, "r²SCAN-D4": -15.9, "ωB97M(2)": -15.8, "CCSD(T)": -15.6}, "spread_across_methods_in_powers_of_ten": 0.5, "in_ωB97M-V": {"set_by": "the products' parting", "ΔH_kJ_per_mol": 354, "log10_of_the_prefactor_of_exp(−ΔH/RT)_per_s": 16.8}}, "400 °C": {"log10_of_the_rate_per_s": {"ωB97M-V": -10.7, "PBE0-D3(BJ)": -10.9, "r²SCAN-D4": -11.1, "ωB97M(2)": -10.9, "CCSD(T)": -10.8}, "spread_across_methods_in_powers_of_ten": 0.4, "in_ωB97M-V": {"set_by": "the products' parting", "ΔH_kJ_per_mol": 353, "log10_of_the_prefactor_of_exp(−ΔH/RT)_per_s": 16.8}}}, "species": [{"species": "ZrCl3(SH)", "name": "trichloro(sulfanyl)zirconium", "formula": "HCl3SZr", "spin": "singlet", "starts_relaxed": {"by the learned potential": 24, "by DFT, until clearly higher": 3}, "in_PBE0-D3(BJ)": {"bonds_to_the_centre": [{"ligand": "Cl", "count": 3, "distances_Å": {"Zr–Cl": 2.323}, "bond_order": 1.04, "relaxed_force_constant_N_per_m": 242, "ligand's_intrinsic_charge_e": -0.33}, {"ligand": "SH", "count": 1, "distances_Å": {"Zr–S": 2.412}, "bond_order": 1.12, "relaxed_force_constant_N_per_m": 206, "ligand's_intrinsic_charge_e": -0.25}], "angles_degrees": {"Cl–Zr–Cl": [108, 112], "Cl–Zr–S": [106, 109]}, "centre's_charge_e": {"intrinsic": 1.22, "Bader": 2.31}, "dipole_moment_D": 0.63, "highest_filled_level_eV": -8.28, "orbital_gap_eV": 5.51, "zero_point_energy_kJ_per_mol": 32.0, "entropy_at_298_K_J_per_mol_K": 401, "strongest_harmonic_infrared_bands_[cm⁻¹,km/mol]": [[127, 11], [394, 71], [422, 227], [502, 24], [2665, 9]], "atoms_Å": "Zr 0.000 0.000 0.000; Cl 1.855 0.984 0.994; Cl -0.521 -1.940 1.168; Cl -1.801 1.449 -0.133; S 0.542 -0.573 -2.279; H 1.569 -1.332 -1.845"}}, {"species": "ZrCl3", "name": "zirconium trichloride", "formula": "Cl3Zr", "spin": "doublet", "⟨S²⟩_in_ωB97M-V": 0.751, "starts_relaxed": {"by the learned potential": 16, "by DFT, until clearly higher": 5}, "in_PBE0-D3(BJ)": {"bonds_to_the_centre": [{"ligand": "Cl", "count": 3, "distances_Å": {"Zr–Cl": 2.327}, "bond_order": 1.03, "relaxed_force_constant_N_per_m": 235, "ligand's_intrinsic_charge_e": -0.36}], "angles_degrees": {"Cl–Zr–Cl": [120]}, "centre's_charge_e": {"intrinsic": 1.07, "Bader": 1.92}, "centre's_intrinsic_spin_population": 1.05, "dipole_moment_D": 0.0, "highest_filled_level_eV": -6.25, "orbital_gap_eV": 3.61, "zero_point_energy_kJ_per_mol": 8.6, "entropy_at_298_K_J_per_mol_K": 342, "strongest_harmonic_infrared_bands_[cm⁻¹,km/mol]": [[423, 245]], "atoms_Å": "Zr 0.000 0.000 0.000; Cl 0.529 -2.262 0.126; Cl -2.108 0.664 -0.728; Cl 1.581 1.598 0.600"}}, {"species": "SH", "name": "sulfanyl radical", "formula": "HS", "smiles": "[SH]", "spin": "doublet", "⟨S²⟩_in_ωB97M-V": 0.753}], "run_times": ["search over shapes, conformers and spins, with the learned potential OrbMol-v2, 3 runs (2 to 6 atoms): 11 to 35 s each on 4 vCPUs (AMD EPYC).", "PBE0-D3(BJ) relaxations and vibrations, in the DFT code, 3 runs (2 to 6 atoms): 5 to 573 s each on 4 vCPUs (AMD EPYC).", "single points in four functionals, with PBE0's charges and bond orders, in the DFT code, 3 runs (2 to 6 atoms): 8 to 98 s each on 4 vCPUs (AMD EPYC).", "PBE0 single points without and with spin–orbit coupling, in the DFT code, 3 runs (2 to 6 atoms): 4 to 27 s each on 4 vCPUs (AMD EPYC).", "CCSD(T) in a triple-zeta basis, and MP2 in a quadruple-zeta one, in the DFT code (6 atoms): 36 s on 16 vCPUs (AMD EPYC).", "CCSD(T) in a triple-zeta basis, and MP2 in a quadruple-zeta one, in the DFT code (4 atoms): 82 s on 8 vCPUs (AMD EPYC).", "CCSD(T) in a triple-zeta basis, and MP2 in a quadruple-zeta one, in the DFT code (2 atoms): 4 s on 4 vCPUs (AMD EPYC).", "PBE0-D3(BJ) single points of the two unrelaxed fragments, in the DFT code (4 atoms): 13 s on 4 vCPUs (AMD EPYC)."]}